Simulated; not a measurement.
{"formula": "RhPb", "space_group": "P6/mmm", "property": "relaxed structure and ground state", "method": {"name": "rVV10", "program": "VASP 6.6.1", "in_general": "The crystal is relaxed with density functional theory in VASP, a plane-wave PAW code, using rVV10, a nonlocal van der Waals functional, with spin. DFT starts from a learned potential's guess (PET-MAD or PET-OMat) where that lies near the starting structure, and from the starting structure too where the guess goes far. A few collinear magnetic orders are tried wherever a moment survives, and the relaxation keeps the starting symmetry unless such an order lowers it. All this is at 0 K, for perfectly ordered crystals, without zero-point energy, spin–orbit coupling or a Hubbard U. VASP gives the energies, forces and stresses, and our own optimiser moves the atoms and the cell, with the stress corrected for the finite cutoff."}, "values": {"volume_Å3_per_atom": 22.26, "density_g_per_cm3": 11.57, "formation_energy_eV_per_atom": -0.018, "band_gap_eV": 0.0, "magnetic_order": "none"}, "structure": {"cell": {"a": 5.813, "c": 4.563}, "sites": [["Rh", "3f", 0.5, 0, 0], ["Pb", "1a", 0, 0, 0], ["Pb", "2d", "1/3", "2/3", 0.5]], "relaxed_in": "rVV10", "starting_structure": "a measured one from the Crystallography Open Database", "before_relaxation": {"space_group": "P6/mmm", "cell": {"a": 5.678, "c": 4.428}, "sites": [["Rh", "3f", 0.5, 0, 0], ["Pb", "1a", 0, 0, 0], ["Pb", "2d", "1/3", "2/3", 0.5]]}}, "measured": ["Measured at an unlisted temperature: a = 5.678 Å and c = 4.428 Å (Zeitschrift für Metallkunde 63, 751, 1972; COD 1537877). The relaxed volume is 8.0% larger."], "notes_on_the_results": {"notes": ["Relaxed RhPb: space group P6/mmm, 6 atoms in the primitive cell, 22.26 Å³ per atom, 11.57 g/cm³", "Neighbours: Rh has 6 Pb (4 at 2.83 and 2 at 2.91 Å) and 4 Rh at 2.91 Å. Pb1 has 6 Rh at 2.91 Å. Pb2 has 6 Rh at 2.83 Å and 3 Pb at 3.36 Å.", "Formation energy: −0.018 eV per atom, from fcc Rh (space group Fm-3m) and fcc Pb (space group Fm-3m).", "Magnetism: no moments. No lower state came from starting with parallel spins.", "Band gap (rVV10): none, so it is a metal. The density of states at the Fermi level, averaged over about 0.1 eV, is 0.39 per eV per atom."]}, "run_times": {"this_calculation": ["VASP, rVV10 single point, 4 runs (6 atoms): from 40 s (252 k-points, light settings) to 69 s (441 k-points) on 16 vCPUs (AMD EPYC), summing to 3.9 min.", "The learned potential PET-OMat, finite-difference Hessian to precondition DFT's relaxation, 2 runs (6 atoms): 7 to 11 s each on 4 vCPUs (AMD EPYC).", "VASP, rVV10 relaxation, 2 runs (6 atoms): 2.1 min (175 k-points, 3 steps) and 3.7 min (441 k-points, 4 steps) on 16 vCPUs (AMD EPYC).", "VASP, rVV10 single point with band energies (6 atoms, 441 k-points, bands at 96 k-points): 1.8 min on 16 vCPUs (AMD EPYC).", "Together these used 3.1 vCPU-hours."]}}